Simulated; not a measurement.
{"material": "amorphous Al₆₄B₂₁Zr₁₅ oxynitride with 14% N", "nominal_atomic_percent": {"Al": 25.89, "B": 8.5, "N": 8.34, "O": 51.21, "Zr": 6.07}, "how_its_cells_were_made": "The learned potential PET-MAD-S 1.6 cooled 6 melts of about 100 atoms (starting temperature 3500 to 4200 K) at 96 to 120 K/ps, with its pressure corrected to DFT's, to 45% of their starting temperature, and then to 300 K in a few ps. VASP, in r²SCAN+rVV10 without spin, then relaxed each glass's atoms and volume at 0 K. Springs kept the hot anions from pairing. So fast a quench leaves more disorder than a real glass has, and the composition may really crystallise or unmix.", "cell": "Number 1 of 6. One cell's values scatter about the glass's.", "atoms_in_the_cell": {"Al": 26, "B": 8, "N": 8, "O": 51, "Zr": 6}, "structure": {"method": "A learned potential's quench, last relaxed in r²SCAN+rVV10 by our DFT code.", "cubic_cell_side_angstrom": 10.266, "positions_angstrom": {"Al": [[2.3, 1.03, 2.3], [5.05, 6.39, 9.7], [3.98, 3.28, 2.11], [6.28, 0.4, 0.58], [7.48, 6.21, 0.35], [9.82, 7.09, 1.23], [5.0, 5.23, 6.83], [5.69, 3.35, 9.18], [4.63, 5.98, 2.63], [7.74, 3.92, 6.27], [6.98, 6.63, 4.96], [1.69, 5.39, 2.49], [2.76, 10.06, 4.94], [4.47, 7.9, 4.81], [10.17, 9.41, 3.6], [1.88, 6.9, 4.88], [2.84, 2.04, 9.9], [9.63, 7.32, 5.51], [2.15, 8.44, 2.3], [2.75, 4.51, 8.75], [8.03, 7.89, 8.53], [5.56, 0.74, 5.08], [8.76, 4.9, 3.08], [1.18, 9.88, 9.8], [3.89, 0.96, 7.51], [0.28, 3.42, 0.67]], "B": [[6.58, 3.98, 1.12], [8.99, 0.13, 9.14], [4.26, 9.04, 9.37], [5.12, 3.56, 4.61], [9.43, 2.71, 5.23], [8.87, 9.45, 1.04], [9.83, 1.56, 1.98], [7.67, 9.29, 5.08]], "N": [[8.68, 3.54, 4.41], [1.73, 9.96, 3.44], [4.57, 4.93, 8.64], [9.12, 6.92, 9.79], [8.02, 9.69, 8.37], [5.94, 2.45, 4.64], [9.7, 10.0, 0.04], [1.87, 5.17, 4.31]], "O": [[6.62, 7.01, 9.16], [3.89, 7.69, 9.41], [9.04, 9.06, 5.03], [4.5, 9.71, 4.51], [3.26, 4.98, 1.83], [4.87, 4.29, 3.45], [10.07, 4.02, 9.34], [1.62, 1.17, 9.01], [2.92, 1.13, 6.06], [4.33, 3.94, 5.74], [8.78, 7.15, 7.1], [1.87, 6.03, 8.72], [8.66, 2.13, 6.32], [9.21, 1.45, 8.71], [8.97, 2.42, 1.39], [4.1, 2.27, 8.69], [4.27, 6.78, 6.3], [2.67, 8.43, 5.65], [1.12, 8.7, 8.5], [6.62, 5.32, 6.06], [8.42, 6.21, 1.88], [2.22, 9.59, 0.94], [2.88, 2.44, 3.43], [9.31, 4.44, 7.04], [1.95, 3.7, 7.33], [2.09, 3.6, 10.17], [9.54, 8.69, 2.04], [6.12, 1.24, 2.09], [0.17, 4.58, 2.04], [5.02, 9.64, 10.26], [5.32, 3.49, 0.86], [7.15, 4.46, 10.22], [7.22, 0.24, 4.67], [3.3, 7.4, 3.32], [7.21, 3.99, 2.34], [5.51, 0.65, 6.84], [3.67, 9.61, 8.24], [3.5, 1.73, 1.2], [6.49, 1.65, 9.57], [0.53, 7.74, 4.13], [1.28, 6.97, 1.67], [0.87, 1.83, 1.58], [5.61, 6.82, 3.89], [6.82, 8.32, 5.51], [6.7, 3.29, 7.64], [7.54, 9.52, 1.05], [8.6, 6.23, 4.46], [5.59, 6.29, 1.13], [9.41, 0.8, 3.05], [0.91, 6.77, 6.44], [0.49, 2.48, 5.48]], "Zr": [[7.25, 1.24, 7.73], [7.49, 2.0, 3.2], [2.32, 3.45, 5.18], [10.12, 5.91, 8.25], [0.12, 2.74, 7.73], [2.53, 7.74, 7.69]]}}, "density": {"method": "The volume that VASP's r²SCAN+rVV10 gave after the learned potential's quench.", "known_error": "It was 4% from the measured density (root mean square) in 45 oxide glasses and dense films.", "g_per_cm3": 3.47}, "thermal_conductivity": {"method": "Calculated by the harmonic theory of Allen and Feldman, in r²SCAN+rVV10 without spin, by our plane-wave PAW DFT code. That relaxed the cell's atoms again at its volume, to 0.003 eV/Å, and found its force constants by perturbation theory, at 500 eV and Γ. They were interpolated to 4×4×4 wavevectors, with the long-ranged forces of the Born charges. A mode's diffusivity sums its couplings to the others by the heat flux, and we gave that sum's delta function a Gaussian's standard deviation of 1.5 meV, which is four spacings of the lower half of the modes. The modes have Bose–Einstein statistics, and the structure is frozen at every temperature. Anharmonicity, the long free paths of sound waves, any electrons' heat and a film's interfaces are left out.", "known_error": "It usually reads low, and it failed its check on films. For about 55 bulk oxide glasses at room temperature, it gave a median 0.8 of the measured value, and 0.65 to 1.1 for eight in ten. About a quarter of those were measured as diffusivities, which we multiplied by our own heat capacities. For 19 oxide and nitride films the median was 0.8 too, but that range was 0.5 to 1.6, and it predicted the changes between one laboratory's films no better than assuming none. In–Zn and In–Ga–Zn oxides read 0.45 to 0.75, and no oxide of Hf or Zr could be checked. Other temperatures are nearly unchecked, and the cold values can be much lower still, as Si₃N₄'s was at 100 K.", "at_300_k_w_per_m_k": 1.14, "along_x_y_and_z_at_300_k_w_per_m_k": [1.16, 1.14, 1.11], "by_temperature_w_per_m_k": {"100 K": 0.469, "150 K": 0.716, "200 K": 0.902, "250 K": 1.04, "300 K": 1.14, "400 K": 1.27, "500 K": 1.34, "600 K": 1.39}}, "dielectric_response": {"method": "Perturbation theory in r²SCAN+rVV10 by our DFT code, on a shifted 2×2×2 mesh, with the ions' part from the harmonic modes at Γ. One soft mode can dominate that part in a cell.", "known_error": "These weren't themselves checked against measurements. In 356 oxide cells both constants were a median 2% above those of a method in VASP, whose static constant erred by about 25% against measured oxides. That one was 1.6 to 1.8 times too high for five of nine films with much La or Zr, and only 0.4 to 0.6 of the four highest measured constants, those of Nb₂O₅, SrTa₂O₆, LaLuO₃ and a bismuth borate.", "electronic_dielectric_constant": 3.29, "static_dielectric_constant": 10.2, "mean_born_charges_e": {"Al": 2.86, "B": 2.16, "N": -2.3, "O": -1.97, "Zr": 4.49}}, "run_times": ["r²SCAN+rVV10 relaxation, perturbation theory with a field and Allen–Feldman sums in our DFT code (99 atoms): 364 s on 16 vCPUs (AMD EPYC)."]}